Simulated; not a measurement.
{"formula": "Nb2Co4Zn3", "space_group": "C2/m", "property": "plasma frequency and Fermi velocity", "method": {"name": "r²SCAN", "program": "The DFT code and BoltzTraP2 26.3.1", "known_error": "In our tests on 28 metals, its plasma frequencies missed the measured ones by 13% in the median and were mostly too high, most of all in the magnets Fe and FeSn, at 1.7 and 2.6 times the measured."}, "notes": ["BoltzTraP2 interpolated the bands from 796 irreducible k-points. The sums over the Fermi surface are at 300 K, without spin–orbit coupling. The plasma frequency is Drude's, unscreened. All electrons are taken to have one mean free path λ, which isn't calculated. Correlations that make electrons heavier are left out.", "These are the figures of the magnetic order that is given, and can change much with that order.", "The remaining notes are on the crystal's structure and ground state.", "r²SCAN puts the magnetic metals Cr, Fe and Co too low in energy beside many of their compounds, so one that has been made can seem unstable, most of all where that element is among its competing phases.", "r²SCAN can give a metal moments that are too large, or that the real one lacks, and can choose the wrong order."], "caution": "The crystal's structure or ground state is in some doubt; see the notes after the results.", "values": {"plasma_frequency_eV": 1.64, "rms_fermi_velocity_1e5_m_per_s": 2.05, "resistivity_times_mean_free_path_1e-16_ohm_m2": 42.6, "lowest_plasma_frequency_eV": 1.36, "highest_plasma_frequency_eV": 1.83, "resistivity_times_mean_free_path_along_best_axis_1e-16_ohm_m2": 34.7, "resistivity_times_mean_free_path_along_worst_axis_1e-16_ohm_m2": 54.4}, "structure": {"cell": {"a": 7.175, "b": 4.247, "c": 7.793, "beta": 88.02}, "sites": [["Nb", "4i", 0.3348, 0, 0.7855], ["Co", "4i", 0, 0, 0.3418], ["Co", "4i", 0.333, 0, 0.1094], ["Zn", "2a", 0, 0, 0], ["Zn", "4i", 0.3313, 0, 0.4328]], "relaxed_in": "r²SCAN", "starting_structure": "a calculated one from the Alexandria database"}, "ground_state": {"method": "r²SCAN", "program": "dft", "energy_above_hull_meV_per_atom": 55, "magnetic_order": "antiferromagnetic"}, "notes_on_the_results": {"notes": ["The plasma frequency is 1.83 eV at 4° from [101], 1.67 along b and 1.36 along [10−1], with a root mean square of 1.64. On their own k-mesh, these sums have 0.32 states per eV and atom at the Fermi level.", "The resistivity times λ is 34.7 × 10⁻¹⁶ Ω m² at 9° from [101], 43.1 along b and 54.4 at 4° from [10−1], with a harmonic mean of 42.6.", "The remaining notes are on the crystal's structure and ground state.", "Against the structure on which the magnetic orders were first compared, the lowest one's relaxation strains the crystal by up to 2.2%."]}, "run_times": {"this_property": ["r²SCAN single point with band energies, 6 runs (18 atoms, 384 k-points, spin-polarised): from 45 s (bands at 112 k-points) to 1.8 min (bands at 320 k-points) on 16 vCPUs (AMD EPYC), summing to 8.2 min.", "BoltzTraP2, band interpolation and Boltzmann transport, 3 runs (18 atoms, 14 bands): from 4 s (112 irreducible k-points) to 8 s (796 irreducible k-points) on 4 vCPUs (AMD EPYC), summing to 18 s.", "Together these used 2.2 vCPU-hours."]}}